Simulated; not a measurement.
{"formula": "NbO2", "space_group": "I4_1/a", "property": "surface energy and band edges", "of": {"face": "(1 0 0)", "termination": "O, with O at 0.15 Å and Nb at 1.41 Å beneath it as cut"}, "method": {"name": "r²SCAN on a slab, with HSE06 for the band edges that are marked so", "program": "dft", "known_error": "In our tests on ten faces, ionisation energies were on average 0.4 eV off in HSE06 and 0.8 in r²SCAN, and up to 1.1 and 1.7 too low (MgO), and seven faces' affinities 0.3 and 0.4 eV off on average, and up to 0.9 and 1.2; the surface energy is untested."}, "notes": ["The band edges given are the crystal's own.", "The surface stress is rough: in our test on one face of a metal, it went from 0.8 to 1.9 N/m with the mesh and the thickness.", "The cut breaks 9.7 Nb–O (1.92 to 2.05 Å) bonds per nm², for the two new faces together.", "The slab is bare and stoichiometric. A learned potential (PET-OMat) chose its cut and starting positions, from which r²SCAN relaxed it, with its middle held. A reconstruction may have been missed."], "caution": "Some of these results are doubtful; see the notes after them.", "structure": {"origin_choice": 2, "cell": {"a": 13.728, "c": 5.99}, "sites": [["Nb", "16f", 0.1139, 0.1244, 0.4736], ["Nb", "16f", 0.1251, 0.3845, 0.2206], ["O", "16f", 0.0127, 0.3742, 0.9897], ["O", "16f", 0.0259, 0.3757, 0.5032], ["O", "16f", 0.1251, 0.0129, 0.2572], ["O", "16f", 0.125, 0.0238, 0.7486]], "relaxed_in": "r²SCAN", "starting_structure": "a measured one from the Crystallography Open Database", "slab": {"atoms": 144, "thickness_A": 20.6, "surface_cell": {"a": 5.99, "b": 13.73, "gamma": 90.0}}}, "values": {"surface_energy_J_per_m2": 1.09, "ionisation_energy_eV": 4.48, "electron_affinity_eV": 3.77, "ionisation_energy_hse06_eV": 5.08, "electron_affinity_hse06_eV": 3.58, "work_function_eV": 3.84, "gap_at_face_eV": 0.0, "tensile_surface_stress_averaged_over_directions_N_per_m": 0.4, "outer_atoms_move_out_from_slab_middle_A": {"O": -0.18}}, "ground_state": {"method": "r²SCAN", "program": "dft", "energy_above_hull_meV_per_atom": 0, "magnetic_order": "none"}, "notes_on_the_results": {"notes": ["The face has states of its own at the Fermi level. Moments or a larger reconstruction could open a gap and lower the energy.", "HSE06 was run on a mesh that is coarse for a slab with no gap, so its band edges are less sure.", "The surface stress isn't converged with thickness: a thinner slab gives 1.3 N/m.", "Another cut of this face gives 1.12 J/m².", "The remaining notes are on the crystal's structure and ground state.", "At its size, the gap in r²SCAN is typically 20 to 40% too narrow, by our tests, and can be under half the real one."]}, "run_times": {"this_property": ["The learned potential PET-OMat, first guess at the structure, which DFT may not use (48 atoms): 9 s on 4 vCPUs (AMD EPYC).", "The learned potential PET-OMat, screening and relaxations of candidate slabs, 4 runs: from 1.7 min (at most 128 atoms, 1 face) to 11 min (at most 200 atoms, 10 faces) on 16 vCPUs, summing to 18 min.", "r²SCAN relaxation in a fixed cell, 10 runs (cell with vacuum): from 6.8 min (96 atoms, 21 k-points, 4 steps) to 51 min (144 atoms, 21 k-points, 11 steps) on 16 vCPUs, summing to 3.7 h.", "r²SCAN single point, 10 runs: from 71 s (96 atoms, 8 k-points, cell with vacuum) to 13 min (144 atoms, 15 k-points, cell with vacuum) on 16 vCPUs, summing to 48 min.", "r²SCAN single point (48 atoms, 400 k-points): 12 s on one H100 GPU.", "r²SCAN single point, 2 runs (144 atoms, 40 k-points, cell with vacuum): 4.9 to 5.1 min each on 32 vCPUs (AMD EPYC).", "r²SCAN single point (48 atoms, 60 k-points): 76 s on 4 vCPUs (Intel Xeon 6975P-C).", "HSE06 single point with band energies, 2 runs (48 atoms, 24 k-points, bands at 1 k-point): 3.4 to 3.8 min each on 32 vCPUs (AMD EPYC).", "r²SCAN single point with band energies (48 atoms, 24 k-points, bands at 1 k-point): 34 s on 4 vCPUs (AMD EPYC).", "r²SCAN single point with band energies, 2 runs: 11 s (48 atoms, 45 k-points, bands at 1 k-point) and 51 min (144 atoms, 15 k-points, bands at 22 k-points, cell with vacuum) on 16 vCPUs (AMD EPYC).", "HSE06 single point, 3 runs (96 atoms, cell with vacuum): from 34 min (6 k-points) to 67 min (8 k-points) on 32 vCPUs, summing to 2.7 h.", "Together these used 188 vCPU-hours and 12 s of an H100.", "These runs were for 4 cuts of its faces together."]}}